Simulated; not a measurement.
{"formula": "SbSBr", "space_group": "Pnma", "property": "relaxed structure and ground state", "method": {"name": "optB86b-vdW", "program": "VASP 6.6.1", "in_general": "The crystal is relaxed with density functional theory in VASP, a plane-wave PAW code, using optB86b-vdW, a nonlocal van der Waals functional, with spin. DFT starts from a learned potential's guess (PET-MAD or PET-OMat) where that lies near the starting structure, and from the starting structure too where the guess goes far. A few collinear magnetic orders are tried wherever a moment survives, and the relaxation keeps the starting symmetry unless such an order lowers it. All this is at 0 K, for perfectly ordered crystals, without zero-point energy, spin–orbit coupling or a Hubbard U. VASP gives the energies, forces and stresses, and our own optimiser moves the atoms and the cell, with the stress corrected for the finite cutoff."}, "structure": {"cell": {"a": 8.25, "b": 3.95, "c": 9.806}, "sites": [["Sb", "4c", 0.1241, 0.25, 0.1326], ["S", "4c", 0.3358, 0.25, 0.4517], ["Br", "4c", 0.0147, 0.25, 0.6755]], "relaxed_in": "optB86b-vdW", "starting_structure": "a measured one from the Crystallography Open Database", "before_relaxation": {"space_group": "Pnma", "cell": {"a": 8.178, "b": 3.934, "c": 9.7}, "sites": [["Sb", "4c", 0.1231, 0.25, 0.1321], ["S", "4c", 0.337, 0.25, 0.4518], ["Br", "4c", 0.0132, 0.25, 0.6768]]}}, "values": {"volume_Å3_per_atom": 26.63, "density_g_per_cm3": 4.86, "formation_energy_eV_per_atom": -0.486, "band_gap_eV": 1.65, "least_direct_gap_eV": 1.78, "magnetic_order": "none"}, "measured": ["Measured at an unlisted temperature: a = 8.178 Å, b = 3.934 Å and c = 9.700 Å (Inushima, Journal of Physics and Chemistry of Solids 60, 587, 1999; COD 1521208). The relaxed volume is 2.4% larger. In the measured cell, the relaxed fractional coordinates put every atom within 0.02 Å of its measured place."], "notes_on_the_results": {"notes": ["Relaxed SbSBr: space group Pnma, 12 atoms in the primitive cell, 26.63 Å³ per atom, 4.86 g/cm³", "Neighbours: Sb has 3 S (1 at 2.52 and 2 at 2.68 Å) and 2 Br at 2.96 Å. S has 3 Sb (1 at 2.52 and 2 at 2.68 Å). Br has 2 Sb at 2.96 Å (84° apart). The shortest Sb–Sb distance is 3.85 Å.", "The strongest bonds, judged by their lengths, form chains, and the shortest contact between those is S–Br at 3.44 Å.", "Formation energy: −0.486 eV per atom, from rhombohedral Sb (space group R-3m), orthorhombic S₈ (space group Fddd) and solid Br₂ (space group Cmce).", "Magnetism: no moments survive from a start with parallel spins.", "Band gap (optB86b-vdW): 1.65 eV, indirect, from a point near k = (0, 0.2, 0) to a point near k = (0.25, 0, 0.33). The least direct gap is 1.78 eV, at a point near k = (0.25, 0, 0.33). Here k is in the reciprocal axes of the conventional cell."]}, "run_times": {"this_calculation": ["VASP, optB86b-vdW single point (12 atoms, 16 k-points, spin-polarised, light settings): 66 s on 16 vCPUs (AMD EPYC).", "The learned potential PET-OMat, finite-difference Hessian to precondition DFT's relaxation, 2 runs (12 atoms): 10 s each on 4 vCPUs (AMD EPYC).", "VASP, optB86b-vdW relaxation, 2 runs (12 atoms): 6.7 min (72 k-points, 3 steps) and 10 min (16 k-points, 6 steps) on 16 vCPUs (AMD EPYC).", "VASP, optB86b-vdW single point with band energies (12 atoms, 36 k-points, bands at 101 k-points): 6.1 min on 16 vCPUs (AMD EPYC).", "Together these used 6.5 vCPU-hours."]}}